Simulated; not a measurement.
{"material": "amorphous P₀.₉Nb₀.₁O₂.₅ on monolayer MoSe₂", "family": "amorphous insulators on monolayer channels", "design": {"channel": "MoSe2", "host": "P", "guest": "Nb", "share": 0.1, "nitrogen": 0}, "what": "one periodic stack of amorphous P₀.₉Nb₀.₁O₂.₅ and monolayer MoSe₂, with two interfaces", "formula": "Mo12Nb4H8O99P34Se24", "method": "A stack is periodic, with one perfect trigonal prismatic sheet of 12 formula units between the two faces of a film of the insulator. The film was melted and quenched alone by the learned potential PET-MAD, with every mass set to 25 u, and four hydrogens on each face, which extra anions balance (two H₂O in an oxide). Restraints kept it within 21 Å, the anions apart, and each hydrogen on an anion near its face. That potential, with D3's dispersion, laid the sheet on the film and set the stack's height. Then r²SCAN+rVV10 relaxed its atoms for up to about eight steps at Γ, and r²SCAN at one other k-point lined up the sheet and the film's middle by the potentials at their atoms. The insulator's edges are medians over 6 cells of the glass alone, which PET-MAD quenched and r²SCAN relaxed. They are from PBE0 with 1/ε∞ of exact exchange, in one snapshot of PET-MAD's zero-point and 300 K vibrations. The sheet is cut from the 2H crystal, as r²SCAN+rVV10 relaxes that. Its edges are the free sheet's in HSE06, each moved as spin–orbit coupling moves r²SCAN's. The code is our DFT code, but for the crystal, the spin–orbit shifts and the glass's ε∞, which are VASP's.", "check_against_measurements": {"summary": "This method failed its check, against 20 barriers for holes by photoemission on MoS₂ and WS₂ of one or more layers. A change of insulator was 1.31 eV off (root mean square), where 0.5 was allowed and predicting no change gives 1.28. The values were 1.0 eV off, and the worst, one each of TiO₂ and ZnO, 2.5 eV. Three changes of channel on silica were 0.95 eV off, against 0.57. Six conduction edges by internal photoemission were from 0.4 eV too low to 1.4 eV too high. These figures are from before hydrogen was tethered to the anions in the melt. The channel's gap, which the barrier for electrons subtracts, is unchecked, as are the density, the permittivity and the bonds.", "properties": {}}, "caveats": ["The barriers rest on the dipoles of the film's faces, which the potential and the assumed amount of hydrogen set, and the standard errors leave that out. The potential feels no long-range field, and nothing keeps a film unpolarised. So a stack's barriers are for the film's middle, between faces whose own can differ by 2 eV. An insulator that is grown on a sheet may meet it quite differently, and its screening of the sheet's gap isn't included.", "A stack has a gap if r²SCAN gives it over 0.3 eV at its one k-point. The others are averaged in, and the mean is unsound if they are the majority.", "By our own rule, a cell is partly crystallised if its cations' strongest Bragg peak is over half a perfect crystal's. Glassy ones have 0.15 to 0.4 of it, and some lie between.", "The hybrid's gaps of these glasses can miss those of real films by about 2 eV either way. Silica's is 9.9 eV against a measured 8.9 (Afanas'ev and Stesmans, 2000).", "The quick quench leaves defects in some films, such as molecules of water, or silicon with under four anions."], "this_stack": {"electron_barrier_ev": null, "hole_barrier_ev": null, "r2scan_gap_at_one_k_point_ev": 0.146}, "mean_of_all_stacks": {"electron_barrier_ev": null, "hole_barrier_ev": null, "percent_with_a_gap": 6.25}, "partly_crystallised": false, "strongest_bragg_peak_of_the_cations": 0.228, "closest_pair_across_without_hydrogen": {"atoms": "Se–O", "angstrom": 2.93}, "hydrogens_on_no_anion": 0, "oxygens_with_two_or_more_hydrogens": 0, "quench_ps": 15.0, "structure_from_learned_potential": {"lattice_angstrom": [[11.46, 0.0, 0.0], [-5.73, 9.924, 0.0], [0.0, 0.0, 28.363]], "sites_fractional": [["Mo", 0.1811, 0.6811, 0.05], ["Se", 0.8485, 0.3478, 0.9911], ["Se", 0.849, 0.3497, 0.1081], ["Mo", 0.3482, 0.0151, 0.0495], ["Se", 0.0159, 0.6819, 0.9909], ["Se", 0.0141, 0.6821, 0.1077], ["Mo", 0.182, 0.1825, 0.0492], ["Se", 0.8491, 0.8496, 0.9906], ["Se", 0.8486, 0.8487, 0.1074], ["Mo", 0.3481, 0.5154, 0.0496], ["Se", 0.0155, 0.1825, 0.991], ["Se", 0.0157, 0.1822, 0.1078], ["Mo", 0.515, 0.8483, 0.0497], ["Se", 0.1815, 0.5154, 0.9914], ["Se", 0.1815, 0.5148, 0.1081], ["Mo", 0.5146, 0.3503, 0.0496], ["Se", 0.1827, 0.0152, 0.9909], ["Se", 0.1813, 0.0153, 0.1076], ["Mo", 0.6818, 0.6829, 0.0489], ["Se", 0.3481, 0.3495, 0.9909], ["Se", 0.3478, 0.3491, 0.1081], ["Mo", 0.8494, 0.016, 0.0494], ["Se", 0.5142, 0.6824, 0.9909], ["Se", 0.5155, 0.6817, 0.108], ["Mo", 0.6824, 0.1828, 0.0501], ["Se", 0.3471, 0.8464, 0.992], ["Se", 0.3484, 0.8489, 0.1082], ["Mo", 0.8493, 0.5155, 0.0491], ["Se", 0.5163, 0.1846, 0.9923], ["Se", 0.5141, 0.1832, 0.1076], ["Mo", 0.0153, 0.8486, 0.0491], ["Se", 0.682, 0.5159, 0.9906], ["Se", 0.6832, 0.517, 0.1065], ["Mo", 0.0153, 0.3485, 0.0496], ["Se", 0.6818, 0.0164, 0.9918], ["Se", 0.6826, 0.0152, 0.1077], ["O", 0.2256, 0.0105, 0.4184], ["O", 0.5792, 0.4307, 0.4625], ["O", 0.4992, 0.0297, 0.5217], ["O", 0.541, 0.4496, 0.5468], ["P", 0.044, 0.4411, 0.4687], ["O", 0.46, 0.9817, 0.8263], ["Nb", 0.3622, 0.5394, 0.6441], ["O", 0.117, 0.5164, 0.752], ["O", 0.6321, 0.6395, 0.3171], ["O", 0.4109, 0.8932, 0.445], ["O", 0.66, 0.5007, 0.744], ["O", 0.4367, 0.6931, 0.6687], ["O", 0.8488, 0.4022, 0.6203], ["O", 0.8358, 0.5668, 0.6805], ["O", 0.9762, 0.9196, 0.393], ["P", 0.9753, 0.6563, 0.4719], ["P", 0.5455, 0.0102, 0.8711], ["P", 0.3257, 0.4887, 0.4673], ["O", 0.6129, 0.5143, 0.8569], ["O", 0.1794, 0.6711, 0.6527], ["O", 0.8951, 0.2516, 0.8139], ["O", 0.4733, 0.2714, 0.7524], ["O", 0.3687, 0.0418, 0.3512], ["O", 0.2973, 0.0519, 0.7901], ["O", 0.7277, 0.9385, 0.6956], ["O", 0.2134, 0.5672, 0.2971], ["O", 0.1878, 0.8271, 0.5843], ["P", 0.6306, 0.1509, 0.6929], ["P", 0.5607, 0.6119, 0.8442], ["P", 0.8841, 0.2967, 0.641], ["O", 0.8367, 0.5546, 0.4584], ["P", 0.6289, 0.1903, 0.2419], ["P", 0.5581, 0.8706, 0.31], ["O", 0.2647, 0.2972, 0.6071], ["O", 0.4243, 0.6171, 0.4958], ["P", 0.3112, 0.1288, 0.3822], ["O", 0.5737, 0.8035, 0.5517], ["P", 0.1935, 0.1526, 0.596], ["O", 0.283, 0.2622, 0.7985], ["O", 0.2338, 0.1692, 0.3534], ["O", 0.1066, 0.0705, 0.6456], ["O", 0.445, 0.2194, 0.5108], ["O", 0.9591, 0.2549, 0.6116], ["O", 0.8266, 0.3857, 0.3982], ["O", 0.3434, 0.5987, 0.5788], ["P", 0.8452, 0.535, 0.6317], ["O", 0.4197, 0.5663, 0.8641], ["O", 0.4486, 0.0248, 0.9067], ["O", 0.3457, 0.3688, 0.4923], ["O", 0.0265, 0.3515, 0.2661], ["O", 0.6984, 0.1137, 0.7361], ["O", 0.4769, 0.731, 0.3375], ["O", 0.7051, 0.7801, 0.6286], ["O", 0.6583, 0.7522, 0.8564], ["O", 0.2608, 0.9276, 0.5036], ["P", 0.6179, 0.7353, 0.3536], ["P", 0.7479, 0.8202, 0.6762], ["O", 0.6186, 0.2152, 0.3604], ["O", 0.195, 0.0985, 0.869], ["O", 0.6419, 0.7255, 0.4027], ["P", 0.7103, 0.985, 0.7469], ["O", 0.6871, 0.7136, 0.7185], ["P", 0.4342, 0.7065, 0.5422], ["P", 0.066, 0.9173, 0.4283], ["P", 0.5733, 0.1857, 0.5143], ["O", 0.0199, 0.5705, 0.2546], ["P", 0.1856, 0.213, 0.8452], ["O", 0.8947, 0.2252, 0.3594], ["O", 0.0576, 0.9589, 0.4797], ["O", 0.0537, 0.7701, 0.4329], ["O", 0.459, 0.2387, 0.8421], ["Nb", 0.3055, 0.9977, 0.8589], ["O", 0.6798, 0.1453, 0.872], ["O", 0.4577, 0.3865, 0.307], ["O", 0.6045, 0.3022, 0.2208], ["O", 0.1811, 0.451, 0.4867], ["O", 0.1903, 0.4248, 0.6804], ["O", 0.573, 0.0783, 0.2037], ["O", 0.8231, 0.5188, 0.2073], ["O", 0.9939, 0.731, 0.5181], ["O", 0.2127, 0.3308, 0.8737], ["O", 0.697, 0.8803, 0.3253], ["O", 0.4523, 0.4943, 0.7084], ["P", 0.5952, 0.4841, 0.3193], ["O", 0.6667, 0.2637, 0.5512], ["O", 0.6087, 0.8823, 0.7766], ["P", 0.5717, 0.4403, 0.6023], ["O", 0.7343, 0.1769, 0.6525], ["O", 0.0946, 0.8407, 0.6632], ["O", 0.9759, 0.6403, 0.6063], ["P", 0.6363, 0.3549, 0.7538], ["O", 0.0544, 0.4245, 0.4134], ["O", 0.522, 0.531, 0.6219], ["O", 0.4398, 0.2326, 0.4078], ["O", 0.5444, 0.9773, 0.3414], ["O", 0.0573, 0.2696, 0.746], ["O", 0.4908, 0.0549, 0.6848], ["O", 0.9949, 0.4752, 0.3358], ["O", 0.5969, 0.5154, 0.2074], ["O", 0.2665, 0.072, 0.5854], ["O", 0.0934, 0.0961, 0.5543], ["P", 0.5135, 0.0951, 0.3352], ["P", 0.9615, 0.1913, 0.7882], ["O", 0.5293, 0.8755, 0.2601], ["O", 0.6259, 0.2185, 0.4629], ["P", 0.9345, 0.3598, 0.3753], ["P", 0.0201, 0.9142, 0.6447], ["P", 0.1234, 0.7415, 0.6272], ["O", 0.5359, 0.5961, 0.787], ["O", 0.9075, 0.8802, 0.6831], ["P", 0.0893, 0.4111, 0.7184], ["Nb", 0.1187, 0.9286, 0.5411], ["O", 0.9734, 0.8666, 0.5952], ["P", 0.3829, 0.2037, 0.7966], ["O", 0.0745, 0.5927, 0.474], ["O", 0.1806, 0.8374, 0.8678], ["P", 0.379, 0.9026, 0.494], ["O", 0.651, 0.4732, 0.3675], ["P", 0.574, 0.5721, 0.7372], ["O", 0.7333, 0.5293, 0.5978], ["P", 0.6823, 0.4673, 0.2272], ["O", 0.512, 0.1223, 0.2815], ["O", 0.8604, 0.0482, 0.7658], ["O", 0.5642, 0.894, 0.8884], ["O", 0.7051, 0.4875, 0.2833], ["O", 0.762, 0.233, 0.2616], ["P", 0.0598, 0.4915, 0.2852], ["P", 0.4792, 0.3672, 0.5019], ["O", 0.348, 0.7758, 0.5259], ["Nb", 0.6493, 0.3498, 0.4147], ["O", 0.0426, 0.1421, 0.8199], ["O", 0.5261, 0.3092, 0.6234], ["O", 0.9251, 0.3392, 0.4924], ["O", 0.3447, 0.493, 0.4169], ["O", 0.9456, 0.3552, 0.6916], ["O", 0.7026, 0.3456, 0.7957], ["O", 0.6679, 0.3014, 0.7072], ["H", 0.9069, 0.5373, 0.2293], ["H", 0.9285, 0.2891, 0.2633], ["H", 0.2717, 0.5799, 0.2708], ["H", 0.5546, 0.9918, 0.2183], ["H", 0.7473, 0.1817, 0.8463], ["H", 0.5572, 0.4155, 0.8533], ["H", 0.3419, 0.4708, 0.8655], ["H", 0.6053, 0.8456, 0.8705]]}, "structure_after_r2scan": {"lattice_angstrom": [[11.46, 0.0, 0.0], [-5.73, 9.924, 0.0], [0.0, 0.0, 28.363]], "sites_fractional": [["Mo", 0.2103, 0.6588, 0.0404], ["Se", 0.8779, 0.3259, 0.981], ["Se", 0.8787, 0.3272, 0.0985], ["Mo", 0.3786, 0.9932, 0.0392], ["Se", 0.0449, 0.6586, 0.9808], ["Se", 0.0433, 0.66, 0.0983], ["Mo", 0.2117, 0.1604, 0.0384], ["Se", 0.8772, 0.8264, 0.9805], ["Se", 0.8784, 0.8258, 0.098], ["Mo", 0.3778, 0.4933, 0.0395], ["Se", 0.0433, 0.1597, 0.9806], ["Se", 0.046, 0.1596, 0.0978], ["Mo", 0.5447, 0.826, 0.0402], ["Se", 0.2109, 0.4937, 0.981], ["Se", 0.2113, 0.4923, 0.0986], ["Mo", 0.5446, 0.3276, 0.0392], ["Se", 0.2121, 0.9925, 0.98], ["Se", 0.2112, 0.9936, 0.0971], ["Mo", 0.7113, 0.6598, 0.0394], ["Se", 0.3787, 0.3283, 0.9802], ["Se", 0.3774, 0.326, 0.0978], ["Mo", 0.8784, 0.9929, 0.0396], ["Se", 0.5445, 0.6605, 0.981], ["Se", 0.5447, 0.6589, 0.0984], ["Mo", 0.7121, 0.1604, 0.0401], ["Se", 0.3769, 0.8234, 0.9824], ["Se", 0.3779, 0.8271, 0.0987], ["Mo", 0.8781, 0.4929, 0.0394], ["Se", 0.5474, 0.162, 0.9815], ["Se", 0.544, 0.161, 0.0978], ["Mo", 0.0442, 0.8258, 0.0388], ["Se", 0.7119, 0.4937, 0.9805], ["Se", 0.7116, 0.4928, 0.0976], ["Mo", 0.0448, 0.3264, 0.0396], ["Se", 0.7112, 0.9931, 0.9815], ["Se", 0.712, 0.9932, 0.0986], ["O", 0.2111, 0.0071, 0.4182], ["O", 0.5643, 0.4343, 0.4564], ["O", 0.498, 0.0512, 0.5286], ["O", 0.5752, 0.4814, 0.5412], ["P", 0.0384, 0.4551, 0.4774], ["O", 0.4121, 0.9504, 0.8197], ["Nb", 0.3635, 0.5573, 0.646], ["O", 0.1415, 0.5645, 0.7559], ["O", 0.6824, 0.6717, 0.3248], ["O", 0.4101, 0.9197, 0.4509], ["O", 0.642, 0.4838, 0.7493], ["O", 0.4442, 0.709, 0.6723], ["O", 0.8205, 0.4144, 0.6346], ["O", 0.8282, 0.6029, 0.6863], ["O", 0.9603, 0.9228, 0.4001], ["P", 0.9689, 0.6673, 0.4814], ["P", 0.4997, 0.9775, 0.8637], ["P", 0.3219, 0.5072, 0.4739], ["O", 0.5648, 0.4814, 0.8557], ["O", 0.1927, 0.701, 0.6595], ["O", 0.8949, 0.2856, 0.8152], ["O", 0.4446, 0.2538, 0.7507], ["O", 0.3566, 0.0317, 0.351], ["O", 0.2585, 0.0306, 0.785], ["O", 0.7091, 0.9285, 0.701], ["O", 0.2202, 0.5563, 0.302], ["O", 0.1838, 0.8443, 0.5903], ["P", 0.6232, 0.1515, 0.686], ["P", 0.5247, 0.5889, 0.8439], ["P", 0.8954, 0.336, 0.6493], ["O", 0.8311, 0.5633, 0.4703], ["P", 0.6348, 0.1963, 0.2447], ["P", 0.573, 0.8752, 0.3104], ["O", 0.2546, 0.311, 0.6139], ["O", 0.4188, 0.6387, 0.5013], ["P", 0.2981, 0.1186, 0.3804], ["O", 0.5647, 0.8176, 0.5606], ["P", 0.187, 0.1668, 0.6029], ["O", 0.253, 0.2448, 0.7953], ["O", 0.23, 0.1652, 0.3494], ["O", 0.1004, 0.0841, 0.6527], ["O", 0.4478, 0.2417, 0.5145], ["O", 0.9807, 0.3223, 0.615], ["O", 0.8144, 0.3953, 0.4002], ["O", 0.3281, 0.6173, 0.5832], ["P", 0.8397, 0.5601, 0.6392], ["O", 0.383, 0.5504, 0.8601], ["O", 0.4054, 0.9941, 0.8997], ["O", 0.352, 0.3944, 0.4998], ["O", 0.0241, 0.341, 0.2756], ["O", 0.6292, 0.0771, 0.7332], ["O", 0.495, 0.7291, 0.3335], ["O", 0.7052, 0.772, 0.6371], ["O", 0.6294, 0.7265, 0.855], ["O", 0.2595, 0.9514, 0.5098], ["P", 0.6353, 0.7498, 0.3585], ["P", 0.7426, 0.8171, 0.6847], ["O", 0.6067, 0.1975, 0.363], ["O", 0.15, 0.0734, 0.8625], ["O", 0.6377, 0.7289, 0.4084], ["P", 0.705, 0.0, 0.7486], ["O", 0.6866, 0.7124, 0.7276], ["P", 0.4259, 0.7255, 0.5482], ["P", 0.055, 0.9224, 0.4337], ["P", 0.5749, 0.2063, 0.5185], ["O", 0.0325, 0.5686, 0.2612], ["P", 0.1529, 0.1963, 0.8415], ["O", 0.8911, 0.2304, 0.3724], ["O", 0.058, 0.9754, 0.4844], ["O", 0.0424, 0.7766, 0.4406], ["O", 0.421, 0.2099, 0.8395], ["Nb", 0.2576, 0.9681, 0.8557], ["O", 0.6433, 0.1025, 0.8612], ["O", 0.4642, 0.4531, 0.3027], ["O", 0.6081, 0.3067, 0.2241], ["O", 0.1769, 0.4642, 0.4941], ["O", 0.1992, 0.4556, 0.6853], ["O", 0.5964, 0.0943, 0.2041], ["O", 0.837, 0.5112, 0.2117], ["O", 0.9923, 0.7497, 0.5264], ["O", 0.1879, 0.3139, 0.8713], ["O", 0.7095, 0.9009, 0.3353], ["O", 0.4656, 0.4996, 0.7008], ["P", 0.6035, 0.5098, 0.3173], ["O", 0.6731, 0.2873, 0.5537], ["O", 0.6479, 0.9144, 0.7892], ["P", 0.577, 0.4689, 0.5985], ["O", 0.7663, 0.1959, 0.6639], ["O", 0.0942, 0.8571, 0.6702], ["O", 0.9792, 0.6486, 0.6154], ["P", 0.6062, 0.3323, 0.7546], ["O", 0.0444, 0.4424, 0.422], ["O", 0.5104, 0.5499, 0.6111], ["O", 0.4248, 0.221, 0.4075], ["O", 0.5212, 0.9582, 0.3402], ["O", 0.0747, 0.3156, 0.7526], ["O", 0.5051, 0.0718, 0.6579], ["O", 0.9962, 0.4758, 0.3419], ["O", 0.6209, 0.5272, 0.2026], ["O", 0.2614, 0.0884, 0.5921], ["O", 0.0848, 0.1074, 0.5615], ["P", 0.5018, 0.0829, 0.3347], ["P", 0.9562, 0.2253, 0.7874], ["O", 0.5722, 0.8959, 0.26], ["O", 0.62, 0.2282, 0.4662], ["P", 0.9282, 0.3683, 0.3828], ["P", 0.0157, 0.9275, 0.6523], ["P", 0.1264, 0.7614, 0.6341], ["O", 0.5035, 0.574, 0.7849], ["O", 0.9047, 0.8931, 0.6914], ["P", 0.1057, 0.4528, 0.7244], ["Nb", 0.113, 0.9444, 0.5474], ["O", 0.9686, 0.8787, 0.6029], ["P", 0.3471, 0.18, 0.7937], ["O", 0.0714, 0.6074, 0.4843], ["O", 0.1324, 0.8078, 0.8617], ["P", 0.378, 0.9272, 0.5001], ["O", 0.6298, 0.4575, 0.3641], ["P", 0.5665, 0.5649, 0.7385], ["O", 0.7386, 0.5602, 0.6019], ["P", 0.6951, 0.4727, 0.2264], ["O", 0.5076, 0.1187, 0.2817], ["O", 0.8589, 0.1121, 0.7505], ["O", 0.5174, 0.8624, 0.8825], ["O", 0.7052, 0.4958, 0.2832], ["O", 0.7611, 0.2412, 0.2703], ["P", 0.0663, 0.4857, 0.2918], ["P", 0.4857, 0.3888, 0.5016], ["O", 0.3451, 0.7988, 0.5309], ["Nb", 0.6274, 0.3374, 0.412], ["O", 0.0122, 0.1421, 0.8147], ["O", 0.5256, 0.3371, 0.6198], ["O", 0.9215, 0.3515, 0.5015], ["O", 0.3364, 0.5076, 0.4234], ["O", 0.9603, 0.401, 0.6987], ["O", 0.6655, 0.3072, 0.7955], ["O", 0.6435, 0.2921, 0.7061], ["H", 0.9185, 0.5339, 0.235], ["H", 0.9255, 0.2842, 0.2714], ["H", 0.2656, 0.5046, 0.2985], ["H", 0.5903, 0.0096, 0.215], ["H", 0.6655, 0.1829, 0.8425], ["H", 0.4979, 0.3842, 0.8568], ["H", 0.3056, 0.4541, 0.864], ["H", 0.5735, 0.828, 0.8671]]}, "definitions": "The barrier for holes is the channel's valence edge less the insulator's, and that for electrons is the insulator's conduction edge less the channel's. By our own rule, the glass's valence edge passes over one filled level for every 20 anions, which in oxides usually puts it 0.2 to 0.7 eV under the highest, and with nitrogen can put it further. Its conduction edge passes over up to as many empty levels that are spread over fewer than ten atoms.", "notes_on_the_results": {"why_null": "Most of this design's stacks have no gap, so charge can cross their interfaces and pin the line-up. The mean barriers are left null, as are those of each stack with no gap."}, "run_times": ["r²SCAN and HSE06 on the channel in our DFT code, 2 runs (3 to 12 atoms): 10 to 58 s each on 16 vCPUs (AMD EPYC).", "melt, quench and vibrations of the glass with PET-MAD, 6 runs (105 atoms): 2,076 to 3,043 s each on 4 vCPUs (AMD EPYC).", "r²SCAN relaxation of the glass in our DFT code, 6 runs (105 atoms): 503 to 1,063 s each on 16 vCPUs (AMD EPYC, Intel Xeon).", "levels of the glass in our DFT code, once with HSE06 and twice with dielectric-dependent PBE0, 6 runs (105 atoms): 266 to 417 s each on 16 vCPUs (AMD EPYC, Intel Xeon).", "melt and quench of the film with PET-MAD, 16 runs (145 atoms): 1,840 to 4,997 s each on 4 vCPUs (AMD EPYC).", "relaxation of the sheet on the film with PET-MAD and D3, 16 runs (181 atoms): 551 to 871 s each on 4 vCPUs (AMD EPYC).", "r²SCAN+rVV10 relaxation of the stack in our DFT code, 16 runs (181 atoms): 89 to 230 s each on 16 vCPUs (AMD EPYC, Intel Xeon)."]}